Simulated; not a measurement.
{"formula": "C26H46Si2", "space_group": "P-1", "property": "band gap", "method": {"name": "HSE06, without phonons or spin–orbit coupling, but for the values that name the coupling", "program": "dft", "known_error": "In our tests on crystals of molecules or rare-gas atoms, HSE06's gap was 2 to 4.6 eV narrower than our G₀W₀'s and 3.8 narrower than one measured band gap, though 0.3 above one edge of absorption."}, "notes": ["HSE06's band edges were sought on its k-mesh, at points where the ground state's bands lie at or near their edges, and where its own levels pointed to a narrower gap. So a place that symmetry doesn't fix is usually taken from those bands, and is only rough.", "Coordinates of k are in the reciprocal axes of the conventional cell."], "caution": "The crystal's structure or ground state is in some doubt; see the notes after the results.", "values": {"band_gap_eV": 6.25, "gap_type": "indirect, but nearly direct", "valence_top_at": "zone-boundary point k = (0.5, 0.5, 0.5)", "conduction_bottom_at": "near k = (0.17, 0.56, 0.5)", "least_direct_gap_eV": 6.27, "least_direct_gap_at": "near k = (0.19, 0.56, 0.47)", "band_gap_with_spin_orbit_eV": 6.25}, "structure": {"cell": {"a": 6.231, "b": 10.085, "c": 10.513, "alpha": 77.36, "beta": 76.17, "gamma": 79.13}, "sites": [["Si", "2i", 0.2068, 0.2584, 0.4173], ["C", "2i", 0.0104, 0.7183, 0.4296], ["C", "2i", 0.0383, 0.4672, 0.9343], ["C", "2i", 0.0391, 0.437, 0.1774], ["C", "2i", 0.049, 0.7881, 0.9502], ["C", "2i", 0.0774, 0.66, 0.0564], ["C", "2i", 0.1098, 0.3689, 0.2734], ["C", "2i", 0.1861, 0.1317, 0.0435], ["C", "2i", 0.3099, 0.1065, 0.904], ["C", "2i", 0.297, 0.4371, 0.8989], ["C", "2i", 0.2557, 0.0758, 0.3931], ["C", "2i", 0.3988, 0.3548, 0.7867], ["C", "2i", 0.4807, 0.2025, 0.8305], ["C", "2i", 0.4729, 0.3046, 0.4351], ["H", "2i", 0.0259, 0.6157, 0.4069], ["H", "2i", 0.0326, 0.2069, 0.6563], ["H", "2i", 0.0235, 0.6894, 0.1544], ["H", "2i", 0.1157, 0.7647, 0.8504], ["H", "2i", 0.1733, 0.7329, 0.4408], ["H", "2i", 0.1889, 0.1089, 0.8425], ["H", "2i", 0.1704, 0.0328, 0.1109], ["H", "2i", 0.1558, 0.8564, 0.9641], ["H", "2i", 0.1103, 0.0467, 0.3709], ["H", "2i", 0.2829, 0.368, 0.7197], ["H", "2i", 0.2937, 0.0065, 0.4833], ["H", "2i", 0.2865, 0.1832, 0.0845], ["H", "2i", 0.2557, 0.6233, 0.0481], ["H", "2i", 0.4013, 0.0022, 0.9127], ["H", "2i", 0.3554, 0.3854, 0.9899], ["H", "2i", 0.359, 0.536, 0.8704], ["H", "2i", 0.4519, 0.4097, 0.4522], ["H", "2i", 0.3911, 0.7063, 0.6512], ["H", "2i", 0.3987, 0.8053, 0.1063], ["H", "2i", 0.3971, 0.0592, 0.3109], ["H", "2i", 0.5244, 0.236, 0.522], ["H", "2i", 0.4233, 0.8377, 0.2582], ["H", "2i", 0.4552, 0.5997, 0.2741]], "relaxed_in": "r²SCAN+rVV10", "starting_structure": "a measured one from the Crystallography Open Database"}, "ground_state": {"method": "r²SCAN+rVV10", "program": "dft", "energy_above_hull_meV_per_atom": 115, "band_gap_eV": 5.31, "magnetic_order": "none"}, "notes_on_the_results": {"notes": ["Spin–orbit coupling doesn't change the gap in r²SCAN on this structure, and so is taken not to change HSE06's.", "The remaining notes are on the crystal's structure and ground state.", "The crystal's relaxation moved far from the starting structure.", "Its volume ends 11% smaller and its cell's b ends 8% shorter than in the measured structure from which it began. The calculation leaves out thermal and zero-point expansion."]}, "run_times": {"this_property": ["HSE06 single point with band energies (74 atoms, 12 k-points, bands at 9 k-points): 17 s on 32 vCPUs (AMD EPYC).", "r²SCAN single point, 2 runs (74 atoms): 7 s (18 k-points) and 17 s (72 k-points) on 16 vCPUs (AMD EPYC).", "r²SCAN single point with band energies, 2 runs (74 atoms, 18 k-points): 18 s (bands at 52 k-points) and 24 s (bands at 75 k-points) on 16 vCPUs (AMD EPYC).", "r²SCAN+SOC single point with band energies (74 atoms, 18 k-points, with a search for the band edges over many further k-points): 24 s on 16 vCPUs (AMD EPYC).", "Together these used 33 vCPU-minutes.", "Of these, the runs added for a study of the band edges with spin–orbit coupling (methods run: r²SCAN, r²SCAN+SOC) used 24 vCPU-minutes.", "A calculation may also rest on runs that weren't added for it."]}}